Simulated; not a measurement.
{"reaction": "[Cr(C₆H₅O₇)(H₂O)₃] ⇌ [Cr(C₆H₅O₇)(OH)(H₂O)₂]⁻ + H⁺", "what": "Loss of a proton from Cr(III) with 1 × citrate, at a net charge of 0", "ligand": {"name": "citrate", "as_a_neutral_molecule": "C₆H₈O₇", "SMILES_without_its_movable_protons,_and_with_its_donors_numbered": "[O-:1]C(CC([O-:4])=[O:5])(CC([O-:6])=[O:7])C([O-:2])=[O:3]"}, "about": "An equilibrium in water at 25 °C and infinite dilution, of the sort that decides what wet etches, cleans and polishes dissolve and keep in solution. A complex here has one central atom, and is given in its lowest form found, with whatever number of bound waters that has. Ions and ligands are crossed to fill series, so many of these species would really precipitate, polymerise or react further, or form too slowly to be seen, and none of that is considered.", "series": ["Loss of a proton from M(III) with 1 × citrate, at a net charge of 0", "Loss of a proton from Cr(III) with 1 × L, at a net charge of 0", "Loss of a proton from Cr(III) with n × citrate, at a net charge of +3 − 3n", "Loss of a proton from Cr(III) with 1 × citrate, at a net charge of q"], "method": {"solvent": "There are two models of the water, both inside a continuum. The fuller one gives each solute 12 explicit outer waters, beyond any that are bound to its centre. The other has no outer waters. The continuum has no hydrogen bonds, and hydrates small or highly charged ions too weakly, so without outer waters a reaction that neutralises charge is often too favourable by many powers of ten.", "structures": "The learned potential OrbMol-v2, with a cheap continuum and corrections from DFT, searched the number of bound waters, the donors, the protons' places, the shape and the conformation. The lowest forms were then relaxed in B3LYP-D4 by PySCF, in C-PCM water with SMD's radii, with def2-SVP on H to F, def2-TZVP on heavier atoms (less the main groups' f functions), and diffuse functions on N, chalcogens and halogens. They were ranked by their free energy in ωB97M-V, the main method, less 8 kJ/mol for each bound water, which is our estimate of its gain from outer waters. The lowest was given outer waters, as were any close second and any likely form with one or two more bound waters, which may last only among outer ones. The lowest of those was then taken, by that method and the potential's vibrations, or by DFT's own where those were in doubt. It's used in every method. The model with no outer waters uses the form from which that cluster was begun, which needn't be its own lowest. Except under its clusters, a species is described below as it is with no outer waters.", "outer_waters": "The learned potential searched about 250 arrangements of the outer waters on that form, and B3LYP-D4 relaxed the whole of the likeliest cluster in which the solute keeps its protons and ligands. Its vibrations are from one-sided differences of DFT's forces, less the potential's estimate of their anharmonic error. A solute X has the chemical potential of X(H₂O)₁₂, less that of (H₂O)₁₂ at a twelfth of the liquid's concentration. One minimum so stands for the liquid's many arrangements. Bound waters may come off as it relaxes, which leaves more than 12 outer ones, and those further ones are subtracted at water's own chemical potential. The solute's conformation isn't searched again among the waters, so it may keep an inner hydrogen bond that they would really open. A free ligand, or an ion with only water's ligands, usually has the mean of two or three independent searches. Any CCSD(T) value with outer waters is ωB97M-V's, plus what CCSD(T) changes in the reaction without them, in which each proton is for this counted as H₃O⁺ less H₂O. There is none if a species has another form among the waters.", "free_energies": "All methods share the terms for nuclear motion: a rigid rotor with B3LYP-D4's unscaled harmonic vibrations, from differences of its forces, with Grimme's free-rotor entropy for modes under about 100 cm⁻¹. Small imaginary wavenumbers, which waters' nearly free turns often give, count as real. The terms include the spin's multiplicity and the symmetry number, which for a complex and its clusters is that of its donors on the nearest ideal polyhedron, halved if it's chiral and its ligand isn't. A linear complex has the whole molecule's, if that is larger. Other forms, conformers and orbital degeneracy aren't counted. Solutes are at 1 mol/L, and water is the pure liquid.", "stand_ins": "So it searched again, with a closed-shell element standing in for the centre, for the forms and outer waters of [Cr(C₆H₅O₇)(OH)(H₂O)₂]⁻. DFT relaxed both results with the real element, and the second was taken if it was clearly lower or a new form.", "energies": "Final energies are single points by PySCF, in the def2-TZVPD basis with density fitting, in SMD's continuum of water at 25 °C, with SMD18's radii for Br and I and at least 2 Å for each metal. Elements past Kr have def2's scalar-relativistic core potentials, and there is no other relativity, no spin–orbit coupling and no counterpoise correction. The second continuum is C-PCM, with 1.2 times the van der Waals radii (1.32 Å for H, and at least 2.4 Å for metals) and no surface tensions. The values in a vacuum are on the same structures. There most ions with two or more negative charges don't bind their last electrons, which only the basis holds in. Open shells are unrestricted. Several fillings of the centre's open shell were tried where its levels lie close.", "water": "With outer waters, a water molecule's chemical potential is the step from (H₂O)₁₂ to (H₂O)₁₃, by the means of about 16 searches of each. Without them, it's that of one molecule in the continuum, at 55.34 mol/L.", "protons": "With outer waters, the proton's chemical potential is calculated, as the step from (H₂O)₁₂ to H⁺(H₂O)₁₂. Without them it isn't calculated: its hydration free energy is −1112.5 kJ/mol, which Tissandier and colleagues derived from measurements (as given by Kelly, Cramer and Truhlar, J. Phys. Chem. B 111, 408).", "properties": "Charges, spins and Wiberg's bond orders are of ωB97M-V's orbitals in SMD, in intrinsic atomic orbitals that are built on the free atoms' Hartree–Fock orbitals. The frontier levels are that calculation's too, where the lowest empty one is often a diffuse state, and the dipole is about the centre of mass.", "tests": "Of 464 species that were searched again with twice the starts, 13 came out over 14 kJ/mol lower with outer waters, which is 2.5 powers of ten in a constant, and 13 as much higher. The largest fall was 25 kJ/mol. Of 925 searches of outer waters on ions that had several, 1 ended over 25 kJ/mol above their middle one, or the lower of two. Such a stray is left out, but wouldn't be noticed in a complex with a ligand, which nearly always has only one. In 189 reactions with no outer waters, ωB97M-V/def2-QZVPPD was 2.9 kJ/mol from the main method on average (4.2% of their free energies' mean size). In 189 reactions with no outer waters, ωB97M-V by Psi4 was 0.9 kJ/mol from the main method on average (1.3% of their free energies' mean size).", "runs": "The runs below include those on rival forms, whose warnings needn't apply to the forms that are used."}, "results": [{"model": "with 12 outer waters", "equation": "[Cr(C₆H₅O₇)(H₂O)₃] ⇌ [Cr(C₆H₅O₇)(OH)(H₂O)₂]⁻ + H⁺", "known_error": "Against 183 pKa values of complexes and oxoacids that were measured, or follow from measured constants, ωB97M-V's values with 12 outer waters were 1.6 powers of ten off on average (26% of their mean size), with a mean error of −0.3. The other methods' average misses were: PBE0-D3(BJ) 2.2, r²SCAN-D4 2.6, CCSD(T) 2.1 (on 81). Between like-charged cases that differ only in the ion or the ligand, the 1548 changes were off by 55% of their measured mean size, and 90% of the 1221 of a power of ten or more had the right sign. Within one oxidation state, the 563 changes were off by 80% of their measured mean size, and 85% of the 362 of a power of ten or more had the right sign. The check of ωB97M-V, whose marks were 2 powers of ten, 50% and 85%, was missed. For the 50 with this case's charges, the mean error was −1.0, with a standard deviation of 2.2. For the 7 with this ion, the mean error was −0.6, with a standard deviation of 1.5. For the 13 with this ligand, the mean error was −0.9, with a standard deviation of 1.4.", "scatter": "Independent searches of one solute's outer waters scatter by about 6 kJ/mol, which here is a standard deviation of about 1.4 in the value.", "pKa": {"ωB97M-V": 6.8, "PBE0-D3(BJ)": 6.8, "r²SCAN-D4": 5.8}, "agreement": "The 3 methods agree in sign, and span 1.0, or 15% of ωB97M-V's value. They share the structures and the model of the water, whose errors aren't in that spread."}, {"model": "with no outer waters", "equation": "[Cr(C₆H₅O₇)(H₂O)₃] ⇌ [Cr(C₆H₅O₇)(OH)(H₂O)₂]⁻ + H⁺", "known_error": "Against 184 pKa values of complexes and oxoacids that were measured, or follow from measured constants, ωB97M-V's values with no outer waters were 3.7 powers of ten off on average (61% of their mean size), with a mean error of −1.6. The other methods' average misses were: PBE0-D3(BJ) 3.7, r²SCAN-D4 3.6, LC-ωPBE-D3(BJ) 3.8, CCSD(T) 4.3 (on 98). Between like-charged cases that differ only in the ion or the ligand, the 1583 changes were off by 91% of their measured mean size, and 87% of the 1256 of a power of ten or more had the right sign. Within one oxidation state, the 564 changes were off by 118% of their measured mean size, and 85% of the 363 of a power of ten or more had the right sign. The check of ωB97M-V, whose marks were 2 powers of ten, 50% and 85%, was missed. For the 51 with this case's charges, the mean error was −1.4, with a standard deviation of 3.9. For the 7 with this ion, the mean error was −4.5, with a standard deviation of 3.0. For the 13 with this ligand, the mean error was −1.4, with a standard deviation of 2.1.", "pKa": {"ωB97M-V": 4.4, "PBE0-D3(BJ)": 7.4, "r²SCAN-D4": 5.9, "LC-ωPBE-D3(BJ)": 7.4}, "agreement": "The 4 methods agree in sign, and span 3.0, or 68% of ωB97M-V's value. They share the structures and the model of the water, whose errors aren't in that spread.", "in_another_continuum": {"ωB97M-V in C-PCM": 3.6}}], "free_energy's_parts_kJ_per_mol": {"ωB97M-V energy in a vacuum": 1254.8, "ωB97M-V SMD solvation": -65.9, "the protons' cited hydration": -1112.5, "B3LYP-D4 nuclear motion, with spin and symmetry": -51.0, "total with no outer waters": 25.3, "ωB97M-V change to the model with outer waters": 13.4, "total with 12 outer waters": 38.7}, "species": [{"species": "[Cr(C₆H₅O₇)(H₂O)₃]", "spin": "quartet", "spins_tried": ["quartet"], "ωB97M-V_⟨S²⟩": 3.769, "coordination_number": 6, "shape": "octahedral", "opposite_each_other": ["H₂O and alcohol O of C₆H₅O₇", "H₂O and carboxyl O (like atom 2) of C₆H₅O₇", "H₂O and carboxyl O (like atom 4) of C₆H₅O₇"], "bonds_to_the_centre": [{"donor": "alcohol O of C₆H₅O₇", "B3LYP-D4_lengths_Å": [1.891], "ωB97M-V_bond_orders": [0.56]}, {"donor": "carboxyl O (like atom 4) of C₆H₅O₇", "B3LYP-D4_lengths_Å": [1.938], "ωB97M-V_bond_orders": [0.46]}, {"donor": "carboxyl O (like atom 2) of C₆H₅O₇", "B3LYP-D4_lengths_Å": [1.948], "ωB97M-V_bond_orders": [0.46]}, {"donor": "H₂O", "B3LYP-D4_lengths_Å": [2.06, 2.064, 2.074], "ωB97M-V_bond_orders": [0.28, 0.28, 0.26]}], "ωB97M-V_charges_e": {"Cr": 1.5, "C₆H₅O₇": -2.01, "H₂O, on average": 0.17}, "ωB97M-V_spin_on_the_centre": 2.92, "the_ligands'_movable_protons_are_on": {"carboxyl O (like atom 4)": 1}, "most_positive_proton": {"on": "O", "ωB97M-V_charge_e": 0.444, "B3LYP-D4_bond_length_Å": 0.973}, "ωB97M-V_levels_eV": {"highest filled": -9.6, "lowest empty": 0.513}, "ωB97M-V_dipole_D": 24.14, "ωB97M-V_SMD_solvation_energy_kJ_per_mol": -309.6, "B3LYP-D4_zero_point_energy_kJ_per_mol": 509.6, "symmetry_number": 0.5, "searched": {"relaxations by the learned potential": 308, "constitutions ranked by DFT": 32, "forms that DFT began to relax": 9}, "B3LYP-D4_harmonic_wavenumbers_cm⁻¹": "48 58 70 76 76 82 96 117 126 135 153 161 173 187 215 247 266 284 309 323 338 354 383 404 405 420 439 451 477 502 524 549 571 603 633 660 673 683 688 731 751 825 858 900 905 938 957 975 1064 1097 1164 1201 1262 1294 1316 1341 1358 1367 1392 1398 1486 1584 1586 1586 1636 1686 1745 2837 3057 3061 3122 3155 3726 3728 3734 3799 3802 3809", "B3LYP-D4_atoms_Å": "Cr 0.000 0.000 0.000; O -0.890 0.644 1.539; C -1.969 -0.231 1.843; C -2.982 0.506 2.734; C -3.453 1.840 2.186; O -2.563 2.536 1.490; O -4.570 2.289 2.394; C -1.436 -1.481 2.565; C -0.298 -2.236 1.882; O 0.335 -1.688 0.891; O 0.022 -3.349 2.315; C -2.610 -0.660 0.494; O -1.786 -0.587 -0.509; O -3.771 -1.052 0.404; H -3.856 -0.124 2.936; H -2.493 0.721 3.699; H -2.250 -2.194 2.762; H -1.046 -1.163 3.546; O -0.254 1.746 -1.071; O 0.867 -0.777 -1.716; O 1.838 0.708 0.605; H -1.722 1.970 1.404; H -1.173 1.933 -1.331; H 0.071 2.557 -0.642; H 1.460 -1.538 -1.593; H 1.335 -0.159 -2.303; H 1.853 1.138 1.477; H 2.306 1.307 -0.001", "its_clusters_with_outer_waters": [{"hydrogen_bonds_given_to_the_outer_waters": 6, "hydrogen_bonds_taken_from_them": 5, "ωB97M-V_charge_on_them_e": 0.17, "B3LYP-D4_bonds_to_the_centre_Å": {"alcohol O of C₆H₅O₇": [1.931], "carboxyl O (like atom 4) of C₆H₅O₇": [1.958], "carboxyl O (like atom 2) of C₆H₅O₇": [1.97], "H₂O": [2.006, 2.019, 2.046]}, "ωB97M-V_chemical_potential_less_that_with_no_outer_waters_kJ_per_mol": -47.4}], "the_first_cluster's_B3LYP-D4_atoms_Å": "Cr 0.000 0.000 0.000; O -0.558 0.843 1.645; C -1.668 0.136 2.179; C -2.436 1.059 3.140; C -2.842 2.386 2.528; O -1.992 2.901 1.645; O -3.863 2.982 2.828; C -1.183 -1.124 2.915; C -0.289 -2.061 2.112; O 0.209 -1.675 0.991; O -0.036 -3.188 2.577; C -2.566 -0.284 0.981; O -1.936 -0.337 -0.147; O -3.762 -0.551 1.123; H -3.328 0.563 3.538; H -1.771 1.293 3.989; H -2.033 -1.703 3.303; H -0.591 -0.799 3.786; O -0.129 1.755 -0.963; O 0.418 -1.038 -1.680; O 1.996 0.378 0.244; H -1.233 2.230 1.498; H -0.952 2.076 -1.445; H 0.673 1.999 -1.482; H 1.084 -1.779 -1.565; H 0.644 -0.555 -2.518; H 2.167 0.827 1.116; H 2.360 0.938 -0.479; O 0.939 0.340 -3.931; H 0.016 0.634 -4.151; H 1.249 -0.176 -4.691; O -1.582 5.391 -2.088; H -1.717 5.493 -1.112; H -0.635 5.542 -2.229; O -5.196 -0.108 -1.234; H -4.774 -0.376 -0.387; H -4.535 -0.392 -1.905; O -2.178 2.739 -2.243; H -1.971 3.708 -2.262; H -3.044 2.653 -1.761; O 2.317 1.829 -2.103; H 2.003 1.342 -2.901; H 2.834 2.584 -2.420; O -2.131 5.527 0.587; H -1.531 6.067 1.124; H -2.076 4.628 0.973; O 2.161 -3.018 -1.362; H 1.923 -3.579 -0.578; H 3.032 -2.649 -1.150; O -4.537 2.534 -0.934; H -4.827 1.591 -1.039; H -4.395 2.648 0.018; O 1.435 -4.622 0.737; H 2.183 -5.024 1.203; H 0.938 -4.115 1.429; O -1.662 1.023 -4.238; H -2.026 1.297 -5.093; H -1.892 1.745 -3.595; O 1.847 1.430 2.712; H 0.893 1.212 2.565; H 2.149 0.818 3.401; O -2.963 -0.960 -2.693; H -2.536 -0.802 -1.825; H -2.542 -0.309 -3.296"}, {"species": "[Cr(C₆H₅O₇)(OH)(H₂O)₂]⁻", "spin": "quartet", "spins_tried": ["quartet"], "ωB97M-V_⟨S²⟩": 3.768, "coordination_number": 6, "shape": "octahedral", "opposite_each_other": ["H₂O and alcohol O of C₆H₅O₇", "H₂O and carboxyl O (like atom 2) of C₆H₅O₇", "OH and carboxyl O (like atom 4) of C₆H₅O₇"], "bonds_to_the_centre": [{"donor": "alcohol O of C₆H₅O₇", "B3LYP-D4_lengths_Å": [1.918], "ωB97M-V_bond_orders": [0.51]}, {"donor": "carboxyl O (like atom 2) of C₆H₅O₇", "B3LYP-D4_lengths_Å": [1.976], "ωB97M-V_bond_orders": [0.41]}, {"donor": "carboxyl O (like atom 4) of C₆H₅O₇", "B3LYP-D4_lengths_Å": [2.008], "ωB97M-V_bond_orders": [0.34]}, {"donor": "OH", "B3LYP-D4_lengths_Å": [1.906], "ωB97M-V_bond_orders": [0.57]}, {"donor": "H₂O", "B3LYP-D4_lengths_Å": [2.083, 2.094], "ωB97M-V_bond_orders": [0.26, 0.25]}], "ωB97M-V_charges_e": {"Cr": 1.48, "C₆H₅O₇": -2.15, "OH": -0.63, "H₂O, on average": 0.15}, "ωB97M-V_spin_on_the_centre": 2.9, "the_ligands'_movable_protons_are_on": {"carboxyl O (like atom 4)": 1}, "most_positive_proton": {"on": "O", "ωB97M-V_charge_e": 0.438, "B3LYP-D4_bond_length_Å": 0.972}, "ωB97M-V_levels_eV": {"highest filled": -9.32, "lowest empty": 0.634}, "ωB97M-V_dipole_D": 17.02, "ωB97M-V_SMD_solvation_energy_kJ_per_mol": -375.5, "B3LYP-D4_zero_point_energy_kJ_per_mol": 475.3, "symmetry_number": 0.5, "searched": {"relaxations by the learned potential": 616, "constitutions ranked by DFT": 64, "forms that DFT began to relax": 18}, "other_forms": [{"form": "[Cr(C₆H₄O₇)(H₂O)₃]⁻", "spin": "quartet", "shape": "octahedral", "donors": {"alcohol O of C₆H₄O₇": 1, "carboxyl O (like atom 4) of C₆H₄O₇": 1, "carboxyl O (like atom 2) of C₆H₄O₇": 1, "H₂O": 3}, "free_energy_above_it_with_no_outer_waters_kJ_per_mol": {"ωB97M-V": 17.5, "PBE0-D3(BJ)": 21.2, "r²SCAN-D4": 19.5, "LC-ωPBE-D3(BJ)": 19.7}}], "B3LYP-D4_harmonic_wavenumbers_cm⁻¹": "56 59 75 79 93 103 120 121 144 153 169 176 196 206 218 240 264 280 304 316 332 345 371 387 422 438 442 474 522 534 549 571 590 627 632 657 682 724 742 746 826 857 902 906 940 955 1047 1067 1097 1164 1198 1266 1295 1319 1339 1369 1385 1398 1407 1524 1572 1578 1610 1665 1733 2587 3054 3058 3117 3155 3736 3740 3806 3814 3817", "B3LYP-D4_atoms_Å": "Cr 0.000 0.000 0.000; O -1.627 0.999 -0.188; C -2.729 0.135 0.049; C -3.033 -0.693 -1.211; C -1.874 -1.493 -1.807; O -0.672 -1.273 -1.400; O -2.131 -2.321 -2.698; C -3.956 0.983 0.430; C -3.706 1.967 1.559; O -2.489 2.485 1.618; O -4.573 2.304 2.353; C -2.338 -0.829 1.205; O -1.062 -0.970 1.355; O -3.186 -1.414 1.884; H -3.365 0.002 -2.000; H -3.868 -1.385 -1.027; H -4.810 0.348 0.692; H -4.241 1.585 -0.449; O 0.843 1.178 1.238; O 1.628 -1.296 0.230; O 0.966 1.013 -1.543; H 1.772 1.492 -1.288; H 2.435 -0.893 0.590; H 0.216 1.598 1.844; H -1.925 2.025 0.886; H 1.201 0.481 -2.321; H 1.902 -1.795 -0.558", "its_clusters_with_outer_waters": [{"hydrogen_bonds_given_to_the_outer_waters": 4, "hydrogen_bonds_taken_from_them": 8, "ωB97M-V_charge_on_them_e": -0.28, "B3LYP-D4_bonds_to_the_centre_Å": {"alcohol O of C₆H₅O₇": [1.934], "carboxyl O (like atom 2) of C₆H₅O₇": [1.989], "carboxyl O (like atom 4) of C₆H₅O₇": [2.008], "OH": [1.945], "H₂O": [2.036, 2.046]}, "ωB97M-V_chemical_potential_less_that_with_no_outer_waters_kJ_per_mol": -41.0}], "the_first_cluster's_B3LYP-D4_atoms_Å": "Cr 0.000 0.000 0.000; O -1.755 0.811 0.016; C -2.752 -0.200 0.101; C -2.990 -0.834 -1.282; C -1.761 -1.363 -2.006; O -0.585 -1.036 -1.618; O -1.933 -2.099 -3.002; C -4.058 0.419 0.625; C -3.909 1.211 1.911; O -2.767 1.868 2.064; O -4.792 1.286 2.753; C -2.224 -1.300 1.059; O -0.935 -1.359 1.111; O -2.982 -2.052 1.677; H -3.424 -0.065 -1.942; H -3.728 -1.645 -1.213; H -4.828 -0.348 0.767; H -4.427 1.128 -0.135; O 0.687 0.941 1.558; O 1.767 -1.009 -0.056; O 0.801 1.414 -1.244; H 1.537 1.911 -0.803; H 2.163 -1.169 0.829; H -0.008 1.312 2.120; H -2.166 1.630 1.275; H 1.152 0.997 -2.075; H 1.826 -1.854 -0.596; O -0.998 1.379 -4.370; H -0.167 0.945 -4.107; H -1.376 1.738 -3.535; O 1.341 -0.129 -3.387; H 2.216 -0.581 -3.319; H 0.715 -0.729 -2.928; O -2.195 2.474 -2.088; H -2.021 1.886 -1.309; H -1.733 3.300 -1.882; O 2.443 2.638 0.518; H 1.846 2.053 1.067; H 3.330 2.258 0.612; O -1.819 -3.580 3.752; H -2.255 -3.070 3.035; H -0.873 -3.521 3.515; O 1.682 -4.916 0.613; H 1.359 -4.284 1.306; H 2.483 -5.314 0.986; O 2.322 -0.855 2.639; H 1.724 -0.088 2.401; H 3.139 -0.473 2.990; O 3.680 -1.574 -3.014; H 4.314 -1.089 -2.464; H 3.263 -2.224 -2.405; O 2.047 -3.210 -1.478; H 1.959 -3.911 -0.786; H 1.360 -3.391 -2.169; O 0.263 -3.654 -3.508; H 0.687 -3.349 -4.325; H -0.517 -3.056 -3.388; O 0.695 -3.123 2.432; H 1.378 -2.471 2.694; H 0.062 -2.570 1.916; O -4.469 -2.732 -3.879; H -4.333 -3.180 -4.726; H -3.561 -2.504 -3.568"}], "run_times": ["a search by a learned potential (OrbMol-v2, with a cheap continuum), with single points and forces by B3LYP-D4 in C-PCM water in PySCF, 2 runs (33 to 34 atoms): 1,954 to 2,285 s each on 16 vCPUs (AMD EPYC).", "relaxation of the likeliest forms by B3LYP-D4 in C-PCM water, in PySCF, 3 runs (30 to 33 atoms): 1,633 to 2,675 s each on 16 vCPUs (AMD EPYC, Intel Xeon).", "a search by a learned potential (OrbMol-v2, with a cheap continuum), with single points by B3LYP-D4 in C-PCM water in PySCF (3 atoms): 18 s on 8 vCPUs (AMD EPYC).", "relaxation of the likeliest forms by B3LYP-D4 in C-PCM water, in PySCF (3 atoms): 17 s on 4 vCPUs (AMD EPYC).", "vibrations by B3LYP-D4 in C-PCM water, in PySCF (3 atoms): 5 s on 4 vCPUs (AMD EPYC).", "def2-TZVPD single points in PySCF, in four functionals in SMD water, and in ωB97M-V also in C-PCM and a vacuum (3 atoms): 11 s on 4 vCPUs (AMD EPYC).", "def2-TZVPD single points in PySCF, in four functionals in SMD water, and in ωB97M-V also in C-PCM and a vacuum, 7 runs (27 to 30 atoms): 1,387 to 1,895 s each on 8 vCPUs (AMD EPYC, Intel Xeon).", "vibrations by B3LYP-D4 in C-PCM water, in PySCF, 3 runs (27 to 28 atoms): 1,077 to 1,384 s each on 32 vCPUs (AMD EPYC, Intel Xeon).", "a search of outer waters by a learned potential (OrbMol-v2, with a cheap continuum), 2 runs (63 to 64 atoms): 1,164 to 1,287 s each on 32 vCPUs (AMD EPYC, Intel Xeon).", "relaxation with outer waters by B3LYP-D4 in C-PCM water, in PySCF, 3 runs (63 to 64 atoms): 1,586 to 2,154 s each on 32 vCPUs (AMD EPYC, Intel Xeon).", "vibrations with outer waters by B3LYP-D4 in C-PCM water, in PySCF, 12 runs (63 to 64 atoms): 2,582 to 4,670 s each on 32 vCPUs (AMD EPYC, Intel Xeon).", "def2-TZVPD single points in PySCF, in three functionals in SMD water (64 atoms): 2,248 s on 60 vCPUs (Intel Xeon).", "a search by a learned potential (OrbMol-v2, with a cheap continuum and a closed-shell stand-in for the centre), with single points and forces by B3LYP-D4 in C-PCM water in PySCF (33 atoms): 2,218 s on 16 vCPUs (Intel Xeon).", "a search of outer waters by a learned potential (OrbMol-v2, with a cheap continuum), with a closed-shell stand-in for the centre (63 atoms): 2,021 s on 32 vCPUs (AMD EPYC).", "def2-TZVPD single points in PySCF, in three functionals in SMD water (63 atoms): 1,940 s on 32 vCPUs (Intel Xeon)."]}